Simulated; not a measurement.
{"formula": "FeScO3", "space_group": "R3c", "property": "dielectric response", "method": {"name": "r²SCAN+U (U = 2.5 eV on Fe) finite displacements for the vibrations and the Born charges, by forces and Berry phases, and HSE06 perturbation theory for the electronic permittivity, at 0 K, in its magnetic order", "program": "dft", "known_error": "In our tests of this method on magnetic insulators in which HSE06 gave a value, most of them with a U, the electronic permittivity was typically 5% from the measured one (12 crystals, whose mean errors reached 10%), and the static one typically 7% (15, many measured at room temperature, whose mean errors reached 21%)."}, "notes": ["Perturbation theory here doesn't take r²SCAN with spin, so the electronic permittivity is HSE06's, on the same structure.", "The indices and the reflectance, at normal incidence, hold well below the gap and above the vibrations, and the polarisability is by Clausius and Mossotti's relation. A single permittivity is a mean over directions, and the single index and the reflectance follow from the mean electronic permittivity. The principal indices are listed lowest first, and the birefringence is their spread.", "Tensors have x along a and y in the plane of a and b, and a Born tensor is that of the atom at its site's listed position, with a row for each direction of the field.", "The listed frequencies are harmonic, at Γ and transverse, with each degenerate set given once. Stability away from Γ wasn't calculated.", "The static permittivity is for a cell that keeps its shape, so it leaves out any part from a piezoelectric strain.", "The remaining notes are on the crystal's structure and ground state.", "The measured crystal that matches it was made under high pressure, and may be only metastable at normal pressure.", "Another structure of this formula, one from the Materials Project in space group P6_3cm, lies 8 meV per atom below the crystal.", "A real form can lie above another if it is made at high pressure or temperature. DFT can also misrank two forms, as r²SCAN puts rutile above anatase, and hcp Co above bcc.", "In our tests on oxides, the gap in r²SCAN with a U missed measured ones by 0.5 eV on average, and was about as often too wide as too narrow.", "r²SCAN+U can choose the wrong magnetic order, or give one to a crystal that really has none."], "values": {"static_permittivity": 20.3, "electronic_permittivity": 4.93, "ionic_permittivity": 15.4, "refractive_index": 2.22, "principal_refractive_indices": [2.176, 2.243, 2.243], "birefringence": 0.066, "reflectance_below_the_gap": 0.144, "electronic_polarisability_Å3_per_formula_unit": 7.37, "static_permittivity_tensor": [[20.4, 0, 0], [0, 20.4, 0], [0, 0, 20.0]], "electronic_permittivity_tensor": [[5.03, 0, 0], [0, 5.03, 0], [0, 0, 4.74]], "born_charges_e": [{"site": "Fe", "mean": 3.8, "tensor": [[3.91, 0.24, 0], [-0.24, 3.91, 0], [0, 0, 3.59]]}, {"site": "Sc", "mean": 3.97, "tensor": [[4.13, 0.12, 0], [-0.12, 4.13, 0], [0, 0, 3.67]]}, {"site": "O", "mean": -2.59, "tensor": [[-2.54, 0.1, -0.55], [0.03, -2.82, -0.44], [-0.66, -0.48, -2.42]]}], "infrared_active_frequencies_cm-1": [236, 250, 255, 285, 292, 308, 329, 415, 421, 458, 497, 507, 563], "permittivity_that_each_adds": [0.17, 0.25, 0.35, 3.99, 1.21, 2.99, 2.43, 2.71, 0.21, 0.72, 0.2, 0.15, 0.0], "other_optical_frequencies_cm-1": [187, 360, 398, 590, 649], "highest_polar_longitudinal_frequency_cm-1": 713}, "structure": {"cell": {"a": 5.202, "c": 13.935}, "sites": [["Fe", "6a", 0, 0, 0], ["Sc", "6a", 0, 0, 0.2113], ["O", "18b", 0.0194, 0.3104, 0.1036]], "relaxed_in": "r²SCAN+U (U = 2.5 eV on Fe)", "starting_structure": "a measured one from the Crystallography Open Database"}, "ground_state": {"method": "r²SCAN+U", "program": "dft", "energy_above_hull_meV_per_atom": 31, "magnetic_order": "antiferromagnetic"}, "notes_on_the_results": {"notes": ["Of the 15.4 that the ions add to the mean permittivity, 3.99 comes from the vibration at 285 cm⁻¹ (kinetic energy 68% O and 28% Sc), 2.99 from that at 308 cm⁻¹ (68% O, 17% Sc and 15% Fe) and 2.71 from that at 415 cm⁻¹ (84% O and 13% Fe). The lowest vibration that adds 0.1 or more is at 236 cm⁻¹ (64% Fe, 20% Sc and 16% O), and adds 0.17. The polar vibrations' mean frequency, weighted by what each adds and taken over inverse squares, is 319 cm⁻¹.", "The lowest optical vibration's kinetic energy is 59% Fe and 40% Sc, and the highest one's 99% O.", "For comparison, the crystal was relaxed again and calculated wholly in PBEsol, with a U of 3.5 eV on Fe. Its volume there is 1.0% smaller. That gives a mean electronic permittivity of 6.51 and a static one of 23.4, with the lowest vibration at 179 cm⁻¹. That relaxation, and any run in PBEsol with phonons or Berry phases, count in this record's times, but not in its values."]}, "run_times": {"this_property": ["r²SCAN+U finite-difference Γ-point phonons with their ground state (10 atoms, 108 k-points, spin-polarised): 12 min on 4 vCPUs (AMD EPYC 9R45).", "r²SCAN+U single point with Berry-phase polarisation, 11 runs (10 atoms, 5×5×5 k-mesh, spin-polarised): 43 s to 2.4 min each on 4 vCPUs, summing to 14 min.", "HSE06 single point (10 atoms, 3×3×3 k-mesh, spin-polarised): 35 s on 16 vCPUs (Intel Xeon).", "HSE06 DFPT permittivity and Born charges with their ground state (10 atoms, 3×3×3 k-mesh, spin-polarised): 90 s on 16 vCPUs (AMD EPYC).", "PBEsol+U single point, 2 runs (10 atoms, spin-polarised): 7 s (108 k-points) and 14 s (7×7×7 k-mesh) on 4 vCPUs.", "PBEsol+U relaxation (10 atoms, 108 k-points, spin-polarised, 5 steps): 30 s on 4 vCPUs (AMD EPYC 7R43).", "PBEsol+U single point with band energies, 4 runs (10 atoms, 7×7×7 k-mesh, spin-polarised): from 14 s (bands at 45 k-points) to 40 s (bands at 61 k-points) on 4 vCPUs (Intel Xeon), summing to 94 s.", "PBEsol+U DFPT Γ-point phonons, permittivity and Born charges with their ground state (10 atoms, 162 k-points, 648-point k-mesh for the field's response in a reduced basis, 1,944-point k-mesh for the sum of the electric susceptibility, spin-polarised): 2.3 min on one H100 GPU.", "Together these used 2.4 vCPU-hours and 2.3 min of an H100."]}}